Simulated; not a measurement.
{"formula": "Cs2NiF6", "space_group": "Fm-3m", "property": "Bader charges", "method": {"name": "r²SCAN+U (U = 2.4 eV on Ni), with Bader's analysis of the density", "program": "our DFT code", "known_error": "In our tests on over 100 crystals, our DFT code's and VASP's mean charges of an element differed by 0.01 e in the median, and by about 0.3 e at most, in perchlorates, where our DFT code's match a calculation with all the electrons."}, "notes": ["A Bader charge is not an oxidation state: in a salt it's usually smaller, and in an alloy it also counts how the atoms share the space.", "Our own script averages the atoms' charges, and gives any maximum of the density on a bond between two like atoms of a non-metal or metalloid to those atoms.", "The remaining notes are on the crystal's structure and ground state.", "In a compound of low-spin Fe, Co or Ni without moments, the gap in r²SCAN+U can be too wide as well as too narrow."], "values": {"mean_charges_e": {"Cs": 0.94, "Ni": 1.87, "F": -0.63}, "mean_basin_volumes_Å3": {"Cs": 34.6, "Ni": 6.0, "F": 15.1}}, "structure": {"cell": {"a": 8.896}, "sites": [["Cs", "8c", 0.25, 0.25, 0.25], ["Ni", "4a", 0, 0, 0], ["F", "24e", 0.2003, 0, 0]], "relaxed_in": "r²SCAN+U (U = 2.4 eV on Ni)", "starting_structure": "a calculated one from the Materials Project"}, "ground_state": {"method": "r²SCAN+U", "program": "our DFT code", "energy_above_hull_meV_per_atom": 0, "magnetic_order": "none"}, "notes_on_the_results": {"notes": ["The basins leave out 6% of the cell, where the density is under 0.001 electrons per bohr³."]}, "run_times": {"this_property": ["Our DFT code, r²SCAN+U single point with Bader charges (9 atoms, 6×6×6 k-mesh): 11 s on 4 vCPUs (AMD EPYC)."]}}